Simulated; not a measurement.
{"formula": "Ba4SrO5", "space_group": "I4/m", "property": "point defect", "of": {"defect": "V on Sr's site"}, "method": {"name": "r²SCAN supercell at one k-point, searched from several starting structures in PBEsol, relaxed in VASP, given its energies by single points in our DFT code, corrected for its size, and set against HSE06's band edges", "program": "VASP 6.6.1 for the supercells' structures, with our DFT code for their energies, our DFT code for the band edges and the permittivity, and pydefect 0.10.1 for the correction", "known_error": "Twenty-nine levels of Ti to Cu, nearly all in tetrahedral semiconductors, were 0.2 eV from measured ones on average, but both in gaps of over 3.5 eV were 0.8 too high; formation energies were 0.5 eV off for Schottky and Frenkel pairs, nearly all in halides, and a like calculation of neutral oxygen vacancies was 0.8 eV off. All those tests but the oxygen vacancies' had VASP's energies for the supercells, and not our DFT code's. The cells weren't relaxed again in our DFT code, which would usually change the energies only slightly. A capture's relaxation and emission peak are more sensitive to that."}, "notes": ["Charges from +3 to +1 were calculated, in a supercell of 50 atoms whose images lie 10.2 Å apart. There, at one mean-value k-point, away from Γ, VASP relaxed 13 defect structures with PBEsol, and then, with r²SCAN, the best at each charge that the defect held. A relaxation stops, often at its first step in the second functional, once it is predicted to gain under 4 meV more in the first or 8 meV in the second, and that gain is counted. One that runs out of steps may have up to 50 meV left. The size correction (after Kumagai and Oba) uses a static permittivity of 44 to 67 by axis.", "Where V has a partly filled d or f shell, its levels are less sure, since r²SCAN misplaces such a shell.", "The remaining notes are on the crystal's structure and ground state.", "The gap in r²SCAN is typically 20 to 30% too narrow, by our tests."], "caution": "Some of these results are doubtful; see the notes after them.", "structure": {"cell": {"a": 8.648, "c": 5.472}, "sites": [["Ba", "8h", 0.2024, 0.3985, 0], ["Sr", "2a", 0, 0, 0], ["O", "2b", 0, 0, 0.5], ["O", "8h", 0.0953, 0.7137, 0]], "relaxed_in": "r²SCAN", "starting_structure": "a calculated one from the Alexandria database"}, "values": {"host_band_gap_eV": 3.49, "stable_charges": [3, 2, 1, 0], "further_charges_may_be_stable": true, "transition_levels": [{"charges": "+3/+2", "above_valence_band_eV": 1.15, "below_conduction_band_eV": 2.34}, {"charges": "+2/+1", "above_valence_band_eV": 3.44, "below_conduction_band_eV": 0.05}, {"charges": "+1/0", "above_valence_band_eV": null, "below_conduction_band_eV": null}], "formation_energy_with_fermi_level_at_valence_band_top_eV": {"+3": -5.85, "+2": -4.7, "+1": -1.26, "0": null}, "formation_energy_with_fermi_level_in_mid_gap_eV": -1.21, "growth_for_these_energies": {"favours_the_defect": "most", "chemical_potentials_from_elements_at_0_K_eV": {"V": 0.0, "Sr": -0.96}, "in_equilibrium_with": ["the phases into which the crystal would decompose, in its place", "elemental V", "solid BaO from the Materials Project", "solid Ba₃VO₅ (structure by analogy)"]}, "unpaired_electrons": {"+3": 0, "+2": 1, "+1": 2}, "capture_of_a_carrier": {"charge_before": 3, "captures": "electron", "zero_phonon_line_eV": 2.34, "relaxation_energy_eV": null, "mean_phonon_energy_meV": null, "huang_rhys_factor": null, "classical_barrier_to_nonradiative_capture_eV": null, "emission_peak_if_radiative_eV": null, "emission_width_at_300_K_eV": null}}, "ground_state": {"method": "r²SCAN", "program": "our DFT code", "energy_above_hull_meV_per_atom": 15, "magnetic_order": "none"}, "notes_on_the_results": {"notes": ["Aligned by the mean electrostatic potential, HSE06's valence-band top lies 0.73 eV below r²SCAN's, and its conduction-band bottom 0.29 eV above r²SCAN's, whose gap is 2.47 eV with the supercell's settings. Unless it is said below, a deep level stays put while those edges move, so its depth changes by that edge's shift.", "The formation energies and levels are from single points in our DFT code with r²SCAN, at the same k-point, on the structures that VASP relaxed: the perfect cell's and the defect's at charges of +3, +2 and +1. The elements' energies are our DFT code's too, as the chemical potentials are. The structures, the spins, the orbitals that decide which states count, the band masses and the relaxation that follows a capture are VASP's. So are r²SCAN's own gap and band edges above.", "The level (+1/0) isn't given: a further electron may well be held like the one before it, but this method can't show how deeply. It isn't known whether the defect can turn negative.", "At a charge of +3, it has 6 O at 1.93 to 1.98 Å, where Sr had 6 O at 2.61 to 2.74 Å, and 6 O atoms have moved 0.6 to 0.8 Å towards the defect's site. At a charge of +2, with one unpaired electron and 90% of the atoms' spin on one V, it has 4 O at 1.81 to 1.85 Å, where Sr had 6 O at 2.61 to 2.74 Å (of which 2 O are now 3.52 to 3.65 Å away), and lies 0.6 Å off the site, and 2 O atoms have moved 0.9 Å towards the defect's site. At a charge of +1, with two unpaired electrons and 96% of the atoms' spin on one V, it has 5 O at 1.92 to 2.31 Å, where Sr had 6 O at 2.61 to 2.74 Å (of which 1 O is now 3.50 Å away), and lies 0.4 Å off the site.", "These energies put the crystal 15 meV per atom above its competing phases of other formulas, which is within the functional's error, so it is taken as level with them, which narrows the chemical potentials' range or fixes them.", "At a charge of +3 the defect can capture an electron from the conduction-band bottom, which frees 2.34 eV. The energy that the atoms then give to phonons is uncertain, since before they move the captured carrier may lie partly in a band, so it isn't given, and nor is what follows from it. Any error in HSE06's gap passes into these energies. Transitions within V's own d or f shells weren't calculated.", "These numbers aren't settled, and are only for information. With the Fermi level at the valence-band top, the formation energy came out at 2.23 eV or less at a charge of 0. A bound isn't a run's energy, but that of the next charge with a weakly bound carrier added.", "O₂ is taken as no richer than at 1000 K and 1 bar, and all else is at 0 K. With the Fermi level less than 2.35 eV above the valence-band top its energy is below zero, so it would form until it had pushed the Fermi level back.", "The level (+2/+1) lies inside r²SCAN's own conduction band, and would leave the gap if it moved with that edge to HSE06's. Places off the site weren't searched at a charge of +3, and so small an ion may lie lower at one. Only the nearest neighbours are listed, so longer bonds may be left out. HSE06 often makes so wide a gap too narrow, by a few tenths of an eV or, in the widest, by over 2 eV, so levels may lie further from one edge or both than is given, and one just inside the true gap may be missed. The edges' error also passes into the formation energies of charged states, and of those with a shallow or localised carrier."]}, "run_times": {"this_property": ["Our DFT code, r²SCAN single point, 5 runs: from 5 s (10 atoms, 45 k-points) to 49 s (50 atoms, 1 k-point, spin-polarised, charged cell) on 4 vCPUs, summing to 2.2 min.", "Our DFT code, HSE06 single point with band energies (10 atoms, 45 k-points, bands at 2 k-points): 31 s on 16 vCPUs (AMD EPYC).", "Our DFT code, r²SCAN single point with band energies (10 atoms, 6×6×6 k-mesh, bands at 4 k-points): 8 s on 4 vCPUs (AMD EPYC).", "Our DFT code, r²SCAN DFPT Γ-point phonons, permittivity and Born charges with their ground state (10 atoms, 96 k-points, further k-points of its own for the field's response): 28 s on 16 vCPUs (AMD EPYC).", "pydefect, finite-size charge corrections, 19 runs: 2 to 3 s each on 4 vCPUs, summing to 52 s.", "Its runs, timed or not, include those on the perfect crystal, and any on an element, but not those behind its hull of competing phases."]}}